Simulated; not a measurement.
{"material": "amorphous SiO₂/largely crystalline HfO₂ with an oxide layer of 75% Tb and 25% P", "family": "dipole layers between amorphous silica and largely crystalline hafnia", "design": {"dopant": "Tb", "codopant": "P", "share": 25}, "added_cations_1e14_per_cm2": {"P": 1.81, "Tb": 5.44}, "method": "Learned potentials made this structure. NEP89 quenched the two films, and PET-MAD relaxed them, and then, with every mass set to 25 u, melted the middle of the stack at 5000 K, held it at 3200 K for 4.5 ps, cooled it to 1400 K in 9 ps and then to 100 K, and relaxed it. r²SCAN in our DFT code at 500 eV (PAW, Γ point, dipole correction) then relaxed it for up to 12 steps, towards 0.12 eV/Å. Atoms tagged 0 stayed where the potentials put them, and those tagged 2 moved as one body. The undoped stacks' and crystalline oxides' values were calculated beforehand in our DFT code, with the same PAW files. A threshold shift is the vacuum step of a blank, which is the same stack with a layer of HfO₂, less this stack's. The learned potential is poor for open 4f shells, so it melted Y in place of Tb, and only the DFT relaxation tells the two apart. There Tb is trivalent, with its 4f electrons held in the core, so their levels are left out of the gap. In trials with P alone, no chain of bonds joined the silica to the hafnia in 3 of 16 cells. The shift of such a cell is that of two separate faces with the oxide between them, and not of a bonded gate stack.", "check_against_measurements": "This method missed its check: for six elements, differences between mean shifts were 0.32 V off, where 0.25 was allowed and predicting no change gives 0.44. That supports a large change's direction, and not its size. The other quantities are unchecked. No measured shift was compared for P. No measured shift was compared for Tb.", "limits": "There is no silicon channel, gate metal or fixed charge, and the layer was put at the interface by hand. The potentials have no explicit long-range electrostatics. PET-MAD's energies favour large dipoles more than r²SCAN's do, so it probably exaggerates differences between layers. The slab's free faces can set its gap. The melt's height is fixed by an assumed volume for each oxide, which the added thickness mostly repeats.", "note": "This is one small glass. Its step scatters from glass to glass by 0.6 to 1.2 V, depending on the layer, so only the mean of many is a prediction. A state's shares are as our DFT code divides it among the atoms, and another division would give other shares.", "caution": "Some of these results are doubtful; see the notes after them.", "zero_of_the_shifts": "The blank only adds HfO₂ to HfO₂, which should shift nothing, yet its vacuum step lies 0.26 ± 0.05 V from that of the stack with no layer, for an unknown cause. So the zero of these shifts is unsure by about that much, and those from the blank were mostly more negative than the measured ones.", "threshold_shift_of_all_cells_V": {"mean": -0.314, "standard_error": 0.079, "cells": 126, "mean_from_the_stack_with_no_layer": -0.048}, "r2SCAN": {"vacuum_step_hafnia_less_silica_eV": -1.658, "slab_gap_eV": 4.026, "highest_filled_state_shares": {"Si": 0.01, "O": 0.94, "Hf": 0.03, "Tb": 0.02, "P": 0.0}, "lowest_empty_state_shares": {"Si": 0.0, "O": 0.4, "Hf": 0.6, "Tb": 0.0, "P": 0.0}, "threshold_shift_V": 0.132, "largest_force_left_eV_per_angstrom": 0.048, "dopants": {"P": {"effective_coordination_number": 3.97, "oxygen_bond_angstrom": 1.533, "share_of_its_oxygens_on_Si": 0.5, "share_of_its_oxygens_on_Hf": 0.12}, "Tb": {"effective_coordination_number": 5.63, "oxygen_bond_angstrom": 2.309, "share_of_its_oxygens_on_Si": 0.38, "share_of_its_oxygens_on_Hf": 0.62}}, "Si_O_Si_bridges": 41, "oxygens_on_one_Si": 14, "O_O_bonds": 0}, "structure_from_the_learned_potentials": {"cell_angstrom": [10.5, 10.5, 30.0], "elements": "Si Si O O Si O Si O Si Si O O O O O O Si O O Si O O Si O O O O O Si O O O O Si O O Si Si O O Si O Si Si O O Si Si O O O O O O Si O O O O O O O Si O O Si O Si Si O O Si O O O Hf Hf O Hf Hf O Hf Hf O O O O O O Hf O O O O O O O O O Hf Hf O O O Hf Hf O O O Hf O O O O Hf O Hf O O Hf Hf O Hf Hf Hf Hf O O O O O Hf O Hf O O O O O Hf O O O Hf Tb O Tb O P Tb O Tb O O O O O O O O Tb O O P Tb O", "tags": "1010111100011110001000011011000000011001111000111010100111000110000100011122122211121221221112212221211211121222212111221211212111222211212111221111111111111111111111", "positions_angstrom": [[0.805, 3.649, 12.226], [3.743, 7.962, 6.37], [0.52, 9.642, 13.083], [6.683, 7.696, 8.265], [7.806, 6.882, 11.58], [1.14, 7.683, 9.748], [5.6, 10.256, 11.933], [2.698, 5.605, 9.376], [7.82, 4.75, 7.423], [2.595, 2.684, 7.699], [5.491, 1.182, 6.536], [0.211, 0.687, 18.795], [3.833, 6.601, 12.157], [2.938, 7.995, 14.303], [6.315, 9.796, 10.516], [7.615, 5.301, 8.941], [2.109, 6.927, 8.679], [10.08, 1.79, 8.535], [6.437, 6.89, 10.667], [6.416, 6.373, 9.149], [4.412, 10.348, 8.498], [3.906, 3.559, 8.018], [4.159, 0.345, 6.962], [7.614, 5.378, 12.238], [4.797, 9.115, 12.704], [9.396, 4.462, 7.259], [1.12, 2.529, 13.317], [4.626, 0.816, 11.1], [6.806, 7.455, 6.653], [1.114, 6.364, 7.547], [6.284, 1.548, 9.032], [2.072, 2.208, 9.135], [2.573, 7.153, 5.517], [4.028, 4.717, 9.139], [5.128, 5.672, 8.486], [0.276, 3.218, 10.736], [10.02, 7.992, 9.812], [6.64, 1.864, 7.467], [7.368, 5.939, 6.397], [2.094, 4.63, 12.024], [8.441, 4.231, 12.959], [10.01, 4.491, 12.777], [10.354, 10.286, 11.802], [9.496, 8.738, 6.725], [3.752, 9.564, 6.07], [1.523, 3.654, 7.026], [9.946, 0.38, 17.295], [0.622, 1.953, 9.796], [4.399, 4.344, 10.664], [0.493, 5.216, 5.33], [5.254, 7.055, 14.325], [6.892, 3.44, 7.19], [8.04, 4.43, 14.53], [9.544, 8.254, 8.286], [1.056, 6.641, 5.955], [9.121, 6.878, 10.589], [9.739, 9.286, 10.706], [0.755, 0.732, 10.84], [3.296, 7.754, 7.934], [2.926, 1.389, 6.808], [8.011, 1.134, 7.07], [7.845, 2.792, 12.393], [3.655, 4.998, 11.961], [10.473, 7.84, 5.772], [5.292, 7.533, 6.037], [9.605, 1.288, 7.041], [10.063, 10.273, 6.66], [5.376, 0.387, 9.686], [0.107, 3.94, 6.322], [7.954, 8.522, 6.183], [10.096, 2.412, 5.933], [4.194, 7.722, 13.312], [8.104, 9.939, 20.468], [8.49, 10.291, 17.63], [1.934, 4.036, 22.853], [8.654, 0.535, 24.235], [7.152, 6.064, 18.429], [4.652, 7.54, 22.66], [3.407, 0.537, 24.245], [6.068, 2.286, 23.135], [2.794, 0.278, 19.735], [8.513, 3.249, 16.152], [1.924, 2.112, 19.147], [9.904, 4.039, 22.649], [0.726, 2.195, 21.017], [9.903, 0.538, 22.653], [4.703, 2.29, 24.611], [5.409, 9.316, 20.991], [4.653, 0.541, 22.657], [0.82, 5.787, 23.135], [6.483, 6.706, 16.703], [6.867, 2.676, 16.863], [8.598, 5.029, 17.362], [9.902, 7.538, 22.65], [1.933, 7.539, 22.855], [6.611, 0.621, 12.932], [9.951, 2.29, 24.609], [7.511, 9.288, 24.659], [7.51, 5.783, 24.664], [7.126, 9.433, 18.88], [6.068, 9.287, 23.137], [0.916, 4.001, 19.082], [8.752, 2.409, 20.215], [2.26, 2.287, 24.67], [9.72, 7.27, 20.421], [9.608, 0.69, 20.598], [5.981, 5.89, 21.048], [2.261, 9.288, 24.669], [8.406, 7.723, 18.924], [3.405, 7.537, 24.247], [7.182, 0.537, 22.843], [4.653, 4.044, 22.659], [1.933, 0.537, 22.857], [3.51, 5.504, 20.617], [0.82, 2.287, 23.138], [5.825, 2.276, 21.067], [10.371, 6.066, 16.768], [0.426, 6.978, 18.762], [9.952, 9.283, 24.609], [8.656, 7.533, 24.236], [9.909, 3.987, 20.523], [7.509, 2.284, 24.658], [4.688, 0.672, 20.406], [4.664, 7.418, 20.531], [0.819, 9.286, 23.138], [2.148, 5.748, 19.204], [7.183, 4.037, 22.845], [2.492, 2.104, 17.303], [3.33, 5.093, 17.782], [3.797, 2.716, 19.607], [7.179, 7.535, 22.851], [3.405, 4.037, 24.246], [9.952, 5.784, 24.606], [8.656, 4.034, 24.234], [0.636, 5.806, 21.026], [0.31, 9.152, 20.717], [4.702, 5.788, 24.621], [5.67, 0.353, 18.751], [2.26, 5.788, 24.666], [5.034, 4.107, 20.545], [0.1, 4.329, 15.915], [8.656, 5.497, 20.162], [4.704, 9.29, 24.615], [6.066, 5.785, 23.142], [3.838, 6.496, 16.101], [0.527, 9.797, 16.716], [7.382, 6.653, 14.706], [5.867, 7.715, 18.987], [4.102, 3.984, 14.613], [1.504, 9.143, 18.819], [9.009, 0.642, 12.298], [4.817, 3.059, 17.35], [8.291, 1.648, 14.536], [7.806, 7.836, 12.851], [3.012, 7.697, 19.366], [9.572, 7.205, 15.409], [5.904, 4.473, 18.787], [1.657, 7.036, 16.491], [5.142, 4.579, 15.575], [4.518, 4.181, 13.136], [1.477, 2.774, 15.427], [2.801, 4.782, 14.866], [10.004, 1.805, 16.534], [7.958, 1.398, 13.102], [0.868, 8.507, 14.87], [3.874, 2.54, 15.032]]}, "structure_after_r2SCAN": {"cell_angstrom": [10.5, 10.5, 30.0], "elements": "Si Si O O Si O Si O Si Si O O O O O O Si O O Si O O Si O O O O O Si O O O O Si O O Si Si O O Si O Si Si O O Si Si O O O O O O Si O O O O O O O Si O O Si O Si Si O O Si O O O Hf Hf O Hf Hf O Hf Hf O O O O O O Hf O O O O O O O O O Hf Hf O O O Hf Hf O O O Hf O O O O Hf O Hf O O Hf Hf O Hf Hf Hf Hf O O O O O Hf O Hf O O O O O Hf O O O Hf Tb O Tb O P Tb O Tb O O O O O O O O Tb O O P Tb O", "tags": "1010111100011110001000011011000000011001111000111010100111000110000100011122122211121221221112212221211211121222212111221211212111222211212111221111111111111111111111", "positions_angstrom": [[0.823, 3.547, 12.223], [3.743, 7.962, 6.37], [0.535, 9.587, 13.04], [6.683, 7.696, 8.265], [7.838, 6.85, 11.58], [1.143, 7.682, 9.748], [5.65, 10.159, 11.897], [2.704, 5.609, 9.381], [7.82, 4.75, 7.423], [2.595, 2.684, 7.699], [5.491, 1.182, 6.536], [0.338, 0.424, 18.725], [3.881, 6.485, 12.137], [3.013, 7.86, 14.269], [6.35, 9.753, 10.459], [7.615, 5.301, 8.941], [2.109, 6.927, 8.679], [10.08, 1.79, 8.535], [6.461, 6.845, 10.683], [6.416, 6.373, 9.149], [4.412, 10.348, 8.498], [3.906, 3.559, 8.018], [4.159, 0.345, 6.962], [7.672, 5.363, 12.302], [4.863, 8.996, 12.658], [9.396, 4.462, 7.259], [1.156, 2.393, 13.266], [4.663, 0.746, 11.119], [6.806, 7.455, 6.653], [1.114, 6.364, 7.547], [6.284, 1.548, 9.032], [2.072, 2.208, 9.135], [2.573, 7.153, 5.517], [4.028, 4.717, 9.139], [5.128, 5.672, 8.486], [0.26, 3.136, 10.746], [10.021, 7.964, 9.804], [6.64, 1.864, 7.467], [7.368, 5.939, 6.397], [2.102, 4.542, 12.027], [8.461, 4.145, 12.961], [10.032, 4.382, 12.788], [10.382, 10.242, 11.758], [9.496, 8.738, 6.725], [3.752, 9.564, 6.07], [1.523, 3.654, 7.026], [10.041, 0.166, 17.246], [0.633, 1.903, 9.784], [4.399, 4.267, 10.636], [0.493, 5.216, 5.33], [5.328, 6.924, 14.288], [6.892, 3.44, 7.19], [8.084, 4.288, 14.536], [9.544, 8.254, 8.286], [1.056, 6.641, 5.955], [9.147, 6.828, 10.584], [9.707, 9.245, 10.699], [0.805, 0.641, 10.77], [3.296, 7.754, 7.934], [2.926, 1.389, 6.808], [8.011, 1.134, 7.07], [7.806, 2.737, 12.38], [3.668, 4.888, 11.95], [10.473, 7.84, 5.772], [5.292, 7.533, 6.037], [9.605, 1.288, 7.041], [10.063, 10.273, 6.66], [5.393, 0.369, 9.68], [0.107, 3.94, 6.322], [7.954, 8.522, 6.183], [10.096, 2.412, 5.933], [4.269, 7.602, 13.284], [8.241, 9.668, 20.446], [8.602, 10.043, 17.605], [2.07, 3.761, 22.798], [8.789, 0.26, 24.18], [7.256, 5.812, 18.392], [4.788, 7.266, 22.605], [3.543, 0.262, 24.19], [6.204, 2.012, 23.08], [2.925, -0.008, 19.657], [8.603, 3.061, 16.117], [2.061, 1.824, 19.097], [10.04, 3.764, 22.594], [0.872, 1.916, 20.969], [10.039, 0.263, 22.598], [4.839, 2.016, 24.556], [5.555, 9.045, 20.936], [4.788, 0.266, 22.602], [0.956, 5.512, 23.08], [6.553, 6.474, 16.679], [6.979, 2.472, 16.828], [8.722, 4.833, 17.328], [10.038, 7.264, 22.595], [2.069, 7.264, 22.8], [6.682, 0.501, 12.898], [10.087, 2.015, 24.554], [7.647, 9.013, 24.604], [7.646, 5.508, 24.609], [7.251, 9.166, 18.868], [6.204, 9.012, 23.082], [1.048, 3.715, 19.041], [8.909, 2.118, 20.156], [2.396, 2.013, 24.616], [9.853, 6.998, 20.373], [9.766, 0.395, 20.543], [6.116, 5.624, 20.988], [2.397, 9.013, 24.615], [8.528, 7.46, 18.894], [3.541, 7.262, 24.192], [7.318, 0.262, 22.788], [4.789, 3.77, 22.604], [2.068, 0.262, 22.802], [3.647, 5.223, 20.564], [0.956, 2.012, 23.084], [5.954, 2.001, 21.011], [10.485, 5.878, 16.719], [0.544, 6.7, 18.723], [10.088, 9.009, 24.554], [8.792, 7.259, 24.181], [10.041, 3.702, 20.468], [7.645, 2.01, 24.603], [4.813, 0.402, 20.344], [4.785, 7.145, 20.481], [0.955, 9.012, 23.083], [2.268, 5.468, 19.178], [7.319, 3.762, 22.79], [2.61, 1.826, 17.251], [3.42, 4.837, 17.722], [3.92, 2.452, 19.56], [7.315, 7.26, 22.796], [3.541, 3.762, 24.191], [10.087, 5.51, 24.551], [8.792, 3.76, 24.179], [0.777, 5.534, 20.978], [0.452, 8.878, 20.634], [4.838, 5.513, 24.566], [5.797, 0.079, 18.704], [2.395, 5.513, 24.611], [5.172, 3.829, 20.487], [0.216, 4.148, 15.876], [8.799, 5.223, 20.131], [4.84, 9.015, 24.561], [6.201, 5.51, 23.088], [3.948, 6.326, 16.084], [0.602, 9.604, 16.604], [7.474, 6.525, 14.668], [5.982, 7.46, 18.95], [4.16, 3.813, 14.564], [1.63, 8.85, 18.681], [9.069, 0.664, 12.202], [4.89, 2.836, 17.276], [8.363, 1.532, 14.48], [7.837, 7.819, 12.838], [3.143, 7.411, 19.303], [9.673, 6.997, 15.352], [6.003, 4.227, 18.724], [1.757, 6.909, 16.485], [5.219, 4.386, 15.51], [4.542, 4.035, 13.084], [1.564, 2.56, 15.389], [2.866, 4.606, 14.851], [10.076, 1.606, 16.511], [7.996, 1.329, 13.047], [0.916, 8.338, 14.765], [3.938, 2.361, 14.95]]}, "notes_on_the_results": {"known_limit": "Where our DFT code holds a lanthanide's 4f shell in the core, it uses pslibrary's PAW files with an added f projector. That projector was set by agreement with VASP, so a repeat in VASP isn't wholly independent. "}, "run_times": ["melt and quench of 2 cells with the learned potential PET-MAD, 64 runs (166 atoms): 2,420 to 5,360 s each on 4 vCPUs (AMD EPYC, Intel Xeon).", "r²SCAN relaxation in our DFT code, 128 runs (166 atoms): 146 to 1,028 s each on 16 vCPUs (AMD EPYC, Intel Xeon).", "HSE06 single point in our DFT code, 4 runs (166 atoms): 544 to 955 s each on 16 vCPUs (AMD EPYC, Intel Xeon)."]}